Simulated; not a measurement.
{"series": "Grain boundaries in Co (fcc): symmetric tilt about [001]", "what_changes": "the tilt angle, which is 0° on (100)", "about": "These values are gathered from the members' own records, and the series may have further members that aren't given here. A pair of members is compared in the methods that have both. The methods disagree on it if two put it in opposite orders, each by more than any stated margin, and it's otherwise too close to tell if one is within that margin. Signs are counted likewise. A percentage is null where the mean size is within the margin. Agreement between methods doesn't show that they're right.", "quantities": [{"quantity": "the boundary's energy, in J/m²", "methods_and_checks": ["DFT at 0 K in the DFT code, on the lowest form that a search with potentials found, but for any that was set aside. The parted faces keep the boundary's repeat, with no larger reconstruction, and may keep part of the boundary. This sort missed its lab check, of clean boundaries in metals. The median of three of our higher-energy boundaries stood for a polycrystal. The energies were measured hot, and ours are at 0 K. Works of separation are unchecked."], "members": [{"member": "22.6°, Σ13 (510)[001] symmetric tilt boundary"}, {"member": "28.1°, Σ17 (410)[001] symmetric tilt boundary"}, {"member": "36.9°, Σ5 (310)[001] symmetric tilt boundary"}, {"member": "53.1°, Σ5 (210)[001] symmetric tilt boundary"}, {"member": "67.4°, Σ13 (320)[001] symmetric tilt boundary"}]}, {"quantity": "the work of separation, in J/m²", "methods_and_checks": ["DFT at 0 K in the DFT code, on the lowest form that a search with potentials found, but for any that was set aside. The parted faces keep the boundary's repeat, with no larger reconstruction, and may keep part of the boundary. This sort missed its lab check, of clean boundaries in metals. The median of three of our higher-energy boundaries stood for a polycrystal. The energies were measured hot, and ours are at 0 K. Works of separation are unchecked."], "members": [{"member": "22.6°, Σ13 (510)[001] symmetric tilt boundary"}, {"member": "28.1°, Σ17 (410)[001] symmetric tilt boundary"}, {"member": "36.9°, Σ5 (310)[001] symmetric tilt boundary"}, {"member": "53.1°, Σ5 (210)[001] symmetric tilt boundary"}, {"member": "67.4°, Σ13 (320)[001] symmetric tilt boundary"}]}, {"quantity": "the excess volume, in Å³/Å²", "methods_and_checks": ["DFT at 0 K in the DFT code, on the lowest form that a search with potentials found, but for any that was set aside. The parted faces keep the boundary's repeat, with no larger reconstruction, and may keep part of the boundary. This sort missed its lab check, of clean boundaries in metals. The median of three of our higher-energy boundaries stood for a polycrystal. The energies were measured hot, and ours are at 0 K. Works of separation are unchecked."], "members": [{"member": "22.6°, Σ13 (510)[001] symmetric tilt boundary"}, {"member": "28.1°, Σ17 (410)[001] symmetric tilt boundary"}, {"member": "36.9°, Σ5 (310)[001] symmetric tilt boundary"}, {"member": "53.1°, Σ5 (210)[001] symmetric tilt boundary"}, {"member": "67.4°, Σ13 (320)[001] symmetric tilt boundary"}]}]}